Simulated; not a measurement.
{"series": "Loss of CO from Ru(CO)2Z2 as a neutral molecule, in the gas", "what_changes": "the ligand Z, which stays", "about": "These values are gathered from the members' own records, and the series may have further members that aren't given here. A pair of members is compared in the methods that have both. The methods disagree on it if two put it in opposite orders, each by more than any stated margin, and it's otherwise too close to tell if one is within that margin. Signs are counted likewise. A percentage is null where the mean size is within the margin. Agreement between methods doesn't show that they're right.", "quantities": [{"quantity": "the reaction's enthalpy at 298 K, in kJ/mol", "methods_and_checks": ["Single points, in Gaussian bases, on PBE0-D3(BJ) structures, with shared vibrational and spin–orbit terms. CCSD(T) is in a triple-zeta basis, with MP2's correction to quadruple zeta. A member may never have been made. The check that follows covers only the members that are marked as within it. On 25 measured binding enthalpies of neutral ligands (mostly CO on transition metals, and amines and ethers on group 13), ωB97M-V is off by a mean of 13 kJ/mol (12%), and misses the marks that were set beforehand."], "members": [{"member": "Ru(allyl)2(CO)2 (Z = allyl, allyl)", "note": "It's within the check.", "ωB97M-V": 149.5, "PBE0-D3(BJ)": 166.3, "r²SCAN-D4": 169.1, "ωB97M(2)": 165.4, "CCSD(T)": 154.4}, {"member": "Ru(acac)2(CO)2 (Z = acac, acetylacetonato)", "note": "It's within the check.", "ωB97M-V": 156.5, "PBE0-D3(BJ)": 173.6, "r²SCAN-D4": 197.9, "ωB97M(2)": 173.2, "CCSD(T)": 166.6}, {"member": "Ru(hfac)2(CO)2 (Z = hfac, hexafluoroacetylacetonato)", "note": "It's within the check.", "ωB97M-V": 164.1, "PBE0-D3(BJ)": 178.7, "r²SCAN-D4": 201.8, "ωB97M(2)": 180.4}, {"member": "Ru(thd)2(CO)2 (Z = thd, 2,2,6,6-tetramethyl-3,5-heptanedionato)", "note": "It's within the check.", "ωB97M-V": 164.4, "PBE0-D3(BJ)": 179.4, "r²SCAN-D4": 203.7, "ωB97M(2)": 179.8}, {"member": "Ru(Me-amd)2(CO)2 (Z = Me-amd, N,N'-dimethylacetamidinato)", "note": "It's within the check.", "ωB97M-V": 162.8, "PBE0-D3(BJ)": 186.5, "r²SCAN-D4": 202.4, "ωB97M(2)": 181.0, "CCSD(T)": 172.8}, {"member": "Ru(iPr-amd)2(CO)2 (Z = iPr-amd, N,N'-diisopropylacetamidinato)", "note": "It's within the check.", "ωB97M-V": 179.3, "PBE0-D3(BJ)": 208.9, "r²SCAN-D4": 220.3, "ωB97M(2)": 200.0}, {"member": "Ru(tBu-amd)2(CO)2 (Z = tBu-amd, N,N'-di-tert-butylacetamidinato)", "note": "It's within the check.", "ωB97M-V": 166.6, "PBE0-D3(BJ)": 192.3, "r²SCAN-D4": 201.5, "ωB97M(2)": 182.1}], "agreement": {"margin": 4.0, "all methods": {"on_each_member's_sign": {"agree": 7, "disagree": 0}, "on_each_pair's_order": {"agree": 13, "disagree": 0, "too_close_to_tell": 8}}, "PBE0-D3(BJ) against ωB97M-V": {"on_each_member's_sign": {"agree": 7, "disagree": 0}, "on_each_pair's_order": {"agree": 15, "disagree": 0, "too_close_to_tell": 6}, "mean_difference": 20.4, "mean_absolute_difference_as_percent_of_the_mean_size": 12.5, "mean_absolute_difference_in_changes_between_members_as_percent_of_their_mean_size": 65.9}, "r²SCAN-D4 against ωB97M-V": {"on_each_member's_sign": {"agree": 7, "disagree": 0}, "on_each_pair's_order": {"agree": 13, "disagree": 0, "too_close_to_tell": 8}, "mean_difference": 36.2, "mean_absolute_difference_as_percent_of_the_mean_size": 22.2, "mean_absolute_difference_in_changes_between_members_as_percent_of_their_mean_size": 71.5}, "ωB97M(2) against ωB97M-V": {"on_each_member's_sign": {"agree": 7, "disagree": 0}, "on_each_pair's_order": {"agree": 15, "disagree": 0, "too_close_to_tell": 6}, "mean_difference": 17.0, "mean_absolute_difference_as_percent_of_the_mean_size": 10.4, "mean_absolute_difference_in_changes_between_members_as_percent_of_their_mean_size": 19.9}, "CCSD(T) against ωB97M-V": {"on_each_member's_sign": {"agree": 3, "disagree": 0}, "on_each_pair's_order": {"agree": 3, "disagree": 0}, "mean_difference": 8.33, "mean_absolute_difference_as_percent_of_the_mean_size": 5.3, "mean_absolute_difference_in_changes_between_members_as_percent_of_their_mean_size": 39.1}}}, {"quantity": "the length of the bond that breaks, in Å", "methods_and_checks": ["Relaxed in PBE0-D3(BJ), in the DFT code. On 33 measured gas-phase bond lengths, PBE0-D3(BJ) is off by a mean of 0.009 Å (0.5%), and passes the marks that were set beforehand."], "members": [{"member": "Ru(allyl)2(CO)2 (Z = allyl, allyl)", "PBE0-D3(BJ)": 1.885}, {"member": "Ru(acac)2(CO)2 (Z = acac, acetylacetonato)", "PBE0-D3(BJ)": 1.863}, {"member": "Ru(hfac)2(CO)2 (Z = hfac, hexafluoroacetylacetonato)", "PBE0-D3(BJ)": 1.873}, {"member": "Ru(thd)2(CO)2 (Z = thd, 2,2,6,6-tetramethyl-3,5-heptanedionato)", "PBE0-D3(BJ)": 1.862}, {"member": "Ru(Me-amd)2(CO)2 (Z = Me-amd, N,N'-dimethylacetamidinato)", "PBE0-D3(BJ)": 1.858}, {"member": "Ru(iPr-amd)2(CO)2 (Z = iPr-amd, N,N'-diisopropylacetamidinato)", "PBE0-D3(BJ)": 1.853}, {"member": "Ru(tBu-amd)2(CO)2 (Z = tBu-amd, N,N'-di-tert-butylacetamidinato)", "PBE0-D3(BJ)": 1.852}]}]}